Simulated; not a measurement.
{"formula": "RbPuO4", "space_group": "P2_1/c", "property": "electric field gradients and quadrupole couplings", "method": {"name": "r²SCAN+U (U = 1 eV on Pu)", "program": "dft", "known_error": "In our tests on 74 crystals, none a known magnet or with a U, 83 quadrupole couplings lay typically 10% from the measured ones, but small ones can be far off, and in four salts with nearly degenerate d orbitals Fe's Mössbauer splittings were mostly 1.6 to 3 times too large."}, "notes": ["The gradients are for atoms at rest. Vzz is the tensor's principal value of largest size. A coupling is the size of eQVzz/h, for the isotope's tabulated quadrupole moment Q (Stone, IAEA, INDC(NDS)-0833, 2021). A site's number counts its element's sites in the structure's order.", "Spin–orbit coupling is left out, which can move the gradients at and beside Pu. In our tests it moved some heavy elements' by next to nothing, and Bi's in Bi₂Se₃ by over half.", "The gradients are those of the magnetic state, whose order, uneven filling of the orbitals or slight distortion can give a site a gradient or an asymmetry that the structure's symmetry forbids. Where it makes a site's atoms differ, the largest is given. An NQR line leaves out the hyperfine field of that order, which would split it.", "The remaining notes are on the crystal's structure and ground state.", "With spin–orbit coupling a gap in r²SCAN+U is usually too narrow, so it needn't be nearer the real one than the gap without.", "r²SCAN+U can choose the wrong magnetic order, or give one to a crystal that really has none."], "caution": "Some of these results are doubtful; see the notes after them.", "values": {"sites": {"Rb": {"Vzz_1e21_V_per_m2": -2.8, "asymmetry": 0.84, "Vzz_axis": "at 33° to its shortest bond (to O)", "isotope": "87Rb", "quadrupole_coupling_size_MHz": 9.02, "highest_NQR_line_MHz": 5.02}, "Pu1": {"Vzz_1e21_V_per_m2": null}, "Pu2": {"Vzz_1e21_V_per_m2": null}, "O1": {"Vzz_1e21_V_per_m2": 6.33, "asymmetry": 0.55, "isotope": "17O", "quadrupole_coupling_size_MHz": 3.92, "highest_NQR_line_MHz": 1.12}, "O2": {"Vzz_1e21_V_per_m2": 6.27, "asymmetry": 0.51, "isotope": "17O", "quadrupole_coupling_size_MHz": 3.88, "highest_NQR_line_MHz": 1.11}, "O3": {"Vzz_1e21_V_per_m2": 5.52, "asymmetry": 0.51, "isotope": "17O", "quadrupole_coupling_size_MHz": 3.42, "highest_NQR_line_MHz": 0.98}, "O4": {"Vzz_1e21_V_per_m2": 5.49, "asymmetry": 0.51, "isotope": "17O", "quadrupole_coupling_size_MHz": 3.4, "highest_NQR_line_MHz": 0.976}}}, "structure": {"cell": {"a": 6.103, "b": 8.124, "c": 8.203, "beta": 91.08}, "sites": [["Rb", "4e", 0.4831, 0.2041, 0.2468], ["Pu", "2a", 0, 0, 0], ["Pu", "2c", 0, 0, 0.5], ["O", "4e", 0.0933, 0.5197, 0.2273], ["O", "4e", 0.1121, 0.2248, 0.0037], ["O", "4e", 0.2719, 0.5718, 0.5517], ["O", "4e", 0.273, 0.5543, 0.9399]], "relaxed_in": "r²SCAN+U (U = 1 eV on Pu)", "starting_structure": "a guess, made by putting other elements into another crystal's structure, and relaxing or resizing it with learned potentials"}, "ground_state": {"method": "r²SCAN+U", "program": "dft", "energy_above_hull_meV_per_atom": 12, "magnetic_order": "ferrimagnetic"}, "notes_on_the_results": {"notes": ["In 10²¹ V/m², Vzz comes out as +97.9 (asymmetry 0.28) at Pu1 and +97.8 (asymmetry 0.27) at Pu2. That isn't given as a value, since the f shell may be partly filled, and this calculation can't be relied on for which of its orbitals are filled.", "Where the asymmetry is near 1, Vzz's sign and axis say little.", "The remaining notes are on the crystal's structure and ground state.", "The ground state's moments on plutonium are the spins alone, without the orbital moments that spin–orbit coupling brings. The real moments on plutonium, and their order, may be quite different, or they may vanish.", "Its opposed Pu moments are equal, as in an antiferromagnet, and it counts as ferrimagnetic only because no symmetry relates their sites.", "The electrons with a U may settle in several states, and this is the lowest that a search found in this cell."]}, "run_times": {"this_property": ["r²SCAN+U single point with electric field gradients (24 atoms, 120 k-points, spin-polarised): 68 s on 16 vCPUs (AMD EPYC)."]}}